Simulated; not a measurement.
{"formula": "Li2C2O2N8·4H2O", "space_group": "P-1", "property": "one free layer's structure and bands, and the energy to peel it off the crystal", "method": {"name": "r²SCAN+rVV10, with HSE06 for the gap that is marked so", "program": "dft", "known_error": "In our tests its exfoliation energies lay within the wide scatter of measurements for three crystals and 35% under the one measurement for a fourth, the gaps of 11 monolayers were on average a fifth narrower than tunnelling spectra give on a substrate (which itself narrows them), and the ionisation energies of three dichalcogenides were within 0.15 eV of the usual values on a substrate, so that with the narrow gaps their affinities came out 0.4 to 0.6 eV too large, while wide-gap BN's ionisation energy was 1.5 eV too small. Those tests were all without HSE06."}, "notes": ["Energies are for each Å² that the layer has in the crystal.", "The layers touch through hydrogen atoms and may be held by hydrogen bonds, which hold none of the crystals in our tests.", "Here k is in the reciprocal vectors of the layer's cell.", "The layer's values leave out spin–orbit coupling.", "The shortest contact between the crystal's layers is O–H.", "The layer was relaxed with about 14 Å of vacuum between its images, keeping its symmetry, and wasn't tested for distortions or unstable vibrations.", "The space group and the ground state are the bulk crystal's, as are the sizes of the errors in the later notes, though their warnings about the method hold for the layer too.", "The remaining notes are on the crystal's structure and ground state.", "The gap in r²SCAN+rVV10 is typically 20 to 30% too narrow, by our tests."], "caution": "Some of these results are doubtful; see the notes after them.", "structure": {"free_layer": {"layer_group_in_its_standard_setting": "p-1", "cell": {"a": 4.7, "b": 8.574, "gamma": 103.94}, "columns": ["element", "x", "y", "height_Å"], "atoms": [["Li", 0.8465, 0.6288, -0.479], ["Li", 0.1535, 0.3712, 0.479], ["C", 0.1214, 0.0285, -0.437], ["C", 0.8786, 0.9715, 0.437], ["O", 0.515, 0.5986, -1.866], ["O", 0.144, 0.7814, -1.484], ["O", 0.961, 0.4311, -1.255], ["O", 0.039, 0.5689, 1.255], ["O", 0.856, 0.2186, 1.484], ["O", 0.485, 0.4014, 1.866], ["N", 0.4594, 0.027, -1.935], ["N", 0.4844, 0.173, -1.491], ["N", 0.2316, 0.9345, -1.283], ["N", 0.2812, 0.1789, -0.57], ["N", 0.7188, 0.8211, 0.57], ["N", 0.7684, 0.0655, 1.283], ["N", 0.5157, 0.827, 1.491], ["N", 0.5406, 0.973, 1.935], ["H", 0.6414, 0.627, -2.631], ["H", 0.1267, 0.4464, -1.859], ["H", 0.4058, 0.6838, -1.789], ["H", 0.8058, 0.3383, -1.545], ["H", 0.1942, 0.6617, 1.545], ["H", 0.5942, 0.3162, 1.789], ["H", 0.8733, 0.5536, 1.859], ["H", 0.3586, 0.373, 2.631]], "relaxed_in": "r²SCAN+rVV10"}, "bulk_crystal": {"cell": {"a": 5.161, "b": 6.332, "c": 8.255, "alpha": 106.91, "beta": 99.26, "gamma": 112.18}, "sites": [["Li", "2i", 0.1594, 0.3595, 0.4065], ["C", "2i", 0.0713, 0.924, 0.0037], ["O", "2i", 0.1892, 0.7273, 0.4972], ["O", "2i", 0.2227, 0.0335, 0.3181], ["O", "2i", 0.4361, 0.4491, 0.6596], ["N", "2i", 0.1057, 0.7719, 0.8684], ["N", "2i", 0.2036, 0.9164, 0.1554], ["N", "2i", 0.261, 0.6769, 0.9403], ["N", "2i", 0.3237, 0.762, 0.1136], ["H", "2i", 0.1728, 0.8263, 0.4278], ["H", "2i", 0.377, 0.527, 0.7583], ["H", "2i", 0.3956, 0.8159, 0.571], ["H", "2i", 0.4996, 0.6557, 0.297]], "relaxed_in": "r²SCAN+rVV10", "starting_structure": "a calculated one from the Materials Cloud three-dimensional crystals database, as copied in the data set Massive Atomic Diversity"}}, "values": {"exfoliation_energy_meV_per_Å2": null, "exfoliation_energy_without_relaxing_the_layer_meV_per_Å2": 38.2, "layer_band_gap_eV": null, "layer_spacing_in_the_crystal_Å": 5.51, "shortest_contact_between_layers_Å": 1.77}, "ground_state": {"method": "r²SCAN+rVV10", "program": "dft", "energy_above_hull_meV_per_atom": 313, "magnetic_order": "none"}, "notes_on_the_results": {"notes": ["As the free layer relaxes it breaks or forms bonds (Li–O goes from 2.17 to 3.25 Å), so it's no longer the crystal's layer. The state of the free layer is in doubt, since its cell was still changing at our limit on its steps. So the relaxed layer's figures are unreliable, and none is given as a value. Its structure is given as its runs left it.", "The layer changes its shape when it's freed, with atoms moving by up to 1.1 Å.", "In the search for a better stacking of the layers, at least one stacking formed or broke a bond as its atoms relaxed, and is counted as it was before that.", "The layer's gap comes out indirect, with its valence top at k = (0.5, 0) and its conduction bottom at k = (0.5, −0.5), but by under 0.1 eV, too little for the method to settle.", "In HSE06, by the DFT code, at the same positions and without spin–orbit coupling, the layer's gap is 4.49 eV, direct or nearly so. The crystal's gap in HSE06 is 4.43 eV."]}, "run_times": {"this_property": ["r²SCAN+rVV10 single point, 20 runs (26 atoms): from 4 s to 9 s (both of those: 75 k-points) on 16 vCPUs (AMD EPYC), summing to 2.2 min.", "r²SCAN+rVV10 relaxation in a fixed cell, 17 runs (26 atoms): from 10 s (15 k-points, cell with vacuum, 9 steps) to 23 s (15 k-points, cell with vacuum, 13 steps) on 16 vCPUs (AMD EPYC), summing to 4.2 min.", "r²SCAN+rVV10 single point with band energies, 2 runs (26 atoms, 15 k-points, cell with vacuum): 12 s (bands at 43 k-points) and 17 s (bands at 85 k-points) on 16 vCPUs (AMD EPYC).", "HSE06 single point with band energies (26 atoms, 12 k-points, bands at 1 k-point, cell with vacuum): 15 s on 32 vCPUs (AMD EPYC).", "HSE06 single point with band energies (26 atoms, 24 k-points, bands at 1 k-point): 10 s on 16 vCPUs (AMD EPYC).", "Together these used 2.0 vCPU-hours."]}}